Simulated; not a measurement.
{"formula": "Ni5SiB", "space_group": "P4/mmm", "property": "plasma frequency and Fermi velocity", "method": {"name": "r²SCAN", "program": "The DFT code and BoltzTraP2 26.3.1", "known_error": "In our tests on 28 metals, its plasma frequencies missed the measured ones by 13% in the median and were mostly too high, most of all in the magnets Fe and FeSn, at 1.7 and 2.6 times the measured."}, "notes": ["BoltzTraP2 interpolated the bands from 660 irreducible k-points. The sums over the Fermi surface are at 300 K, without spin–orbit coupling. The plasma frequency is Drude's, unscreened. All electrons are taken to have one mean free path λ, which isn't calculated. Correlations that make electrons heavier are left out.", "These are the figures of the magnetic order that is given, and can change much with that order."], "caution": "The crystal's structure or ground state is in some doubt; see the notes after the results.", "values": {"plasma_frequency_eV": 3.69, "rms_fermi_velocity_1e5_m_per_s": 2.74, "resistivity_times_mean_free_path_1e-16_ohm_m2": 11.4, "lowest_plasma_frequency_eV": 3.54, "highest_plasma_frequency_eV": 3.98, "resistivity_times_mean_free_path_along_best_axis_1e-16_ohm_m2": 10.1, "resistivity_times_mean_free_path_along_worst_axis_1e-16_ohm_m2": 12.1, "spin_polarisation_of_current_percent": -8}, "structure": {"cell": {"a": 3.43, "c": 5.902}, "sites": [["Ni", "1a", 0, 0, 0], ["Ni", "4i", 0, 0.5, 0.2968], ["Si", "1c", 0.5, 0.5, 0], ["B", "1b", 0, 0, 0.5]], "relaxed_in": "r²SCAN", "starting_structure": "a calculated one from the Alexandria database"}, "ground_state": {"method": "r²SCAN", "program": "dft", "energy_above_hull_meV_per_atom": 30, "magnetic_order": "ferromagnetic", "kind_of_order_is_decided_in_this_method": false}, "notes_on_the_results": {"notes": ["The plasma frequency is 3.54 eV in the ab plane and 3.98 along c, with a root mean square of 3.69.", "The resistivity times λ is 12.1 × 10⁻¹⁶ Ω m² in the ab plane and 10.1 along c, with a harmonic mean of 11.4.", "The mean plasma frequency is 2.50 eV for the majority spin and 2.71 eV for the minority spin, which add in squares. In these sums the two spins have 0.20 and 0.49 states per eV and atom, with root-mean-square velocities of 3.44 and 2.40 × 10⁵ m/s. With one relaxation time, the current's spin polarisation is 8%, in favour of the minority spin.", "The remaining notes are on the crystal's structure and ground state.", "The magnetic order is undecided, since the lowest states are too close to rank with confidence. DFT often gives a metal weak moments that the real one lacks, so this one's may not be real."]}, "run_times": {"this_property": ["r²SCAN single point with band energies, 5 runs (7 atoms, 1,176 k-points, spin-polarised): from 8 s (bands at 108 k-points) to 16 s (bands at 320 k-points) on 16 vCPUs (AMD EPYC), summing to 59 s.", "BoltzTraP2, band interpolation and Boltzmann transport, 3 runs (7 atoms, 15 bands): from 6 s (108 irreducible k-points) to 8 s (660 irreducible k-points) on 4 vCPUs (AMD EPYC), summing to 20 s.", "Together these used 17 vCPU-minutes."]}}